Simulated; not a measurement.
{"property": "core-level binding energies and their shifts (XPS)", "surface": "amorphous SiO₂ with 4.1 OH per nm²", "species": "ZrCp(NMe2)3 ((cyclopentadienyl)tris(dimethylamido)zirconium), adsorbed whole. No atom of it is within bonding distance of the surface. It accepts 2 hydrogen bonds.", "structure_from": "r²SCAN+rVV10 in our DFT code relaxed it, after a search with a learned potential. It's the lowest structure found in which the adsorbate stays whole, but the search also met a lower product of a reaction. In that functional it lies at -1.38 eV from the clean slab and the free adsorbate.", "series": ["Core levels after adsorption of compounds of Zr on amorphous SiO₂ with 4.1 OH per nm², changing the ligands", "Core levels after adsorption of ZrCp(NMe2)3 on hydroxylated amorphous oxides, changing the oxide", "Core levels after adsorption of ZrCp(NMe2)3 on hydroxylated SiO₂, changing its form and face", "Core levels after adsorption of ZrCp(NMe2)3 on the metals, nitrides and oxides that meet in selective deposition, changing the surface", "Core levels after adsorption of ZrCp(NMe2)3 on amorphous SiO₂, changing how the surface is ended"], "slab": "The slab was cut from a glass that the learned potential PET-MAD-S 1.6 quenched from the melt, and that r²SCAN+rVV10 relaxed to zero stress. Its lower part is held, and the cut bonds there are capped with H or OH. That potential chose which silanols to condense, and annealed the top, and r²SCAN+rVV10 then chose among several forms. Here its cell has 60 O, 29 Si, 35 H, Zr, 11 C and 3 N in all, on 1.45 nm², which makes 0.69 of the added species per nm². This is one patch of 1.5 nm² of one glass, whose sites differ from each other and from other patches'. It has strained small rings, and hollows about 5 Å deep. The clean face is metastable, as a rearranged form of a slab of 101 atoms lies about 1.6 eV lower in r²SCAN+rVV10.", "definition": "A binding energy is the energy that takes one electron out of that atom's core shell, with the other electrons relaxed and the nuclei held, as in the main line of an X-ray photoelectron spectrum (XPS). It counts from the clean face's vacuum level, with the substrate's own lines held where they are on the clean face, as spectra are aligned in practice. A measured spectrum counts from the sample's Fermi level, and so lies several eV lower, so it's the distances between the lines here, the substrate's included, that compare with one. A shift is this line less the other, so that a positive one is a higher binding energy. Its initial-state part is the change in the depth of the shell's Kohn–Sham level without a hole, and its final-state part is the rest, which is negative where the hole is better screened. Satellites, multiplets and vibrations are left out.", "method": "Plane-wave PAW DFT in VASP 6.6.1, in r²SCAN, HSE06 and PBEsol, all on that one structure, with a cutoff of 450 eV, real-space projectors, Gaussian smearing of 0.05 eV, the Γ point, and the Coulomb kernel cut off across the vacuum. The PAW files are O, Si_GW, H, Zr_sv, C and N_GW. Each energy is the difference of two self-consistent total energies, with and without the hole (ΔSCF). The hole is spherical and has no spin, and the rest of the core is frozen. The runs have no spin. The electron leaves the slab. Our own classical correction turns the thin slab, with a hole in every cell, into a thick solid with one hole. It treats the hole as a charge in a layered dielectric (after Komsa and Pasquarello, Phys. Rev. Lett. 110, 095505, 2013), whose permittivity is the slab's own answer to a field in r²SCAN. With a hole the bands' fillings are held, with few or no empty bands, so VASP's warnings of too few bands and of their order are expected. The energy is minimised until a step gains under 3 meV, or for at most 16 steps (twice, if those still gain over 30), in PBEsol from the ground state's orbitals, and then in each other functional from the last one's. That aims at the state which grows out of the ground state, though where the hole pulls an empty level down, electrons can drift into it. Charges are Bader's, from critic2, and count the hole's own. They're only a rough guide to a shift, since a hole makes its atom's basin swell, and the border between two atoms of one element moves easily. So a species' gain of Bader electrons overstates what the hole draws from the slab, most of all where its atom is bonded to the surface. A bond here is a distance within about 0.4 Å of the sum of two covalent radii.", "scale": "The calculation gives only differences, so each functional is made to match one measured line of each element, which no shift depends on: Zr 3d5/2 at 178.8 eV from the Fermi level in zirconium (as given by the X-Ray Data Booklet), with HSE06 made to match r²SCAN on ZrCl4 gas instead; N 1s at 405.52 eV in NH3 gas (as given by Jana and Herbert, 2023); C 1s at 290.84 eV in CH4 gas (as given by Wang and Chong, 2025); O 1s at 539.9 eV in H2O gas (as given by Ozaki et al., 2016); Si 2p3/2 at 107.1 eV in SiH4 gas (our estimate from the 107.3 eV that Ozaki et al., 2016 give for Si 2p, which we take for the doublet's centre). ", "known_errors": "Our lab check was on OH, water and small molecules on oxides, half of them on TiO₂. r²SCAN missed 14 measured shifts between two lines of one element in one sample by 0.30 eV on average, or 11% of their mean size (HSE06 by 0.31 eV and PBEsol by 0.29 eV), and by 1.1 at most, and had the right sign in 14 of the 14 of 0.2 eV or more. It missed 4 distances between lines of unlike elements by 0.34 eV on average, or 0.16% (HSE06 by 0.26 eV and PBEsol by 0.53 eV), and by 0.5 at most. That met our own marks. It had no case like this one, with such a species on this sort of substrate, so these values' errors may be larger. A transition metal's own line in a compound is less sure: r²SCAN missed 6 measured shifts of Ti, Cr, Fe and Co between gases by 0.45 eV on average, or 18% (HSE06 by 0.30 eV). The scale of Zr is set in a metallic crystal, and carries over to other materials less well. On such scales r²SCAN's binding energies of gases were off from measurements by -0.1 to +0.1 eV for Sn, -1.2 to -0.3 eV for Ti, -1.1 to -0.3 eV for Cr, +0.3 to +0.4 eV for Fe and +0.2 to +0.9 eV for Co (at most 0.3%), and no other element was tested. A distance between such a line and another element's has that error too, and shifts between like compounds should be surer. On the molecules by which we chose the PAW files, r²SCAN's shifts differed on average from those of all-electron PySCF, whose whole core relaxes, by 0.05 eV for Zr (2%; 4 molecules; 0.05 eV in the final-state part alone), 0.04 eV for N (1%; 8 molecules; 0.02 eV in the final-state part alone), 0.05 eV for C (1%; 10 molecules; 0.03 eV in the final-state part alone), 0.03 eV for O (2%; 8 molecules; 0.05 eV in the final-state part alone) and 0.18 eV for Si (7%; 6 molecules; 0.11 eV in the final-state part alone). In tests on a few insulators and semiconductors, a line moved by 0.03 eV on average and 0.16 at most with the holes twice as far apart, at the same coverage (21 holes, in PBEsol); by 0.03 eV on average and 0.10 at most with a thicker slab (9 holes, in PBEsol); by 0.01 eV on average and 0.08 at most with a finer k-mesh (15 holes, in PBEsol); by 0.03 eV on average and 0.13 at most with a cutoff of 600 eV and exact projectors (9 holes, in r²SCAN). Between our thin slabs of one compound, the distance of the substrate's own lines from each other varies by up to about 0.4 eV (0.7 in SrTiO₃). No shift of a surface species from a free molecule was checked against measurements, and such a one also has the error of the face's vacuum level. The lines are for this coverage, and include the field of the species in the other cells. In three PBEsol tests outside metals, a quarter of the coverage moved a line by 0.14 to 0.37 eV, or 14 to 27% of the species' change to the vacuum level. A line also depends on its structure: bonds 0.02 Å shorter moved one molecule's Hf 4f by 0.22 eV.", "substrate": {"about": "Its own lines are of a hole on one atom near the clean slab's middle, which is only 5 Å under its outermost atoms, moved by their initial-state shifts to the mean of that element's atoms there.", "binding_energy_eV": {"Si 2p3/2": {"r²SCAN": 108.86, "HSE06": 108.91, "PBEsol": 108.59}, "O 1s": {"r²SCAN": 538.2, "HSE06": 538.17, "PBEsol": 538.16}}, "standard_deviation_of_those_atoms'_levels_in_r²SCAN_eV": {"Si": 0.18, "O": 0.16}, "electronic_permittivity_in_the_slab's_middle_in_r²SCAN": 2.3, "change_of_the_vacuum_level_from_the_clean_face's_in_r²SCAN_eV": -0.85}, "lines": [{"line": "Zr 3d5/2", "atom": "Zr1", "which_is": "Zr in ZrCp(NMe2)3 (which has no bond to the surface), bonded to 3 N and 5 C", "atoms_like_it_with_itself": 1, "bond_lengths_ang": {"N": [2.03, 2.12, 2.14], "C": [2.52, 2.52, 2.53, 2.53, 2.54]}, "height_over_the_clean_face's_outermost_heavy_atom_ang": 2.1, "binding_energy_eV": {"r²SCAN": 186.33, "HSE06": 186.27, "PBEsol": 186.02}, "shifts": [{"from": "free ZrCp(NMe2)3's Zr bonded to 3 N and 5 C", "eV": {"r²SCAN": 0.87, "HSE06": 0.87, "PBEsol": 0.83}, "initial-state_part_in_r²SCAN_eV": 1.43, "final-state_part_in_r²SCAN_eV": -0.56}], "in_r²SCAN": {"bader_charge_without_and_with_the_hole_e": [2.27, 2.14], "species'_gain_of_bader_electrons_with_the_hole": 0.08, "correction_for_the_hole's_images_already_included_eV": 2.58}}, {"line": "N 1s", "atom": "N2", "which_is": "N in ZrCp(NMe2)3 (which has no bond to the surface), bonded to 2 C and Zr", "atoms_like_it_with_itself": 3, "bond_lengths_ang": {"C": [1.44, 1.46], "Zr": [2.03]}, "height_over_the_clean_face's_outermost_heavy_atom_ang": 3.0, "binding_energy_eV": {"r²SCAN": 403.46, "HSE06": 403.46, "PBEsol": 403.6}, "shifts": [{"from": "free ZrCp(NMe2)3's N bonded to 2 C and Zr (the mean of 3 such atoms, at 402.79 eV in r²SCAN, which lie from 402.59 to 402.92)", "eV": {"r²SCAN": 0.66, "HSE06": 0.65, "PBEsol": 0.61}, "initial-state_part_in_r²SCAN_eV": 1.31, "final-state_part_in_r²SCAN_eV": -0.65}], "in_r²SCAN": {"bader_charge_without_and_with_the_hole_e": [-1.28, -1.21], "species'_gain_of_bader_electrons_with_the_hole": 0.06, "range_of_the_like_atoms'_initial-state_shifts_from_this_one_eV": [-0.12, 0.21], "correction_for_the_hole's_images_already_included_eV": 2.6}}, {"line": "C 1s", "atom": "C3", "which_is": "C in ZrCp(NMe2)3 (which has no bond to the surface), bonded to 3 H and N", "atoms_like_it_with_itself": 6, "bond_lengths_ang": {"H": [1.09, 1.1, 1.1], "N": [1.44]}, "height_over_the_clean_face's_outermost_heavy_atom_ang": 4.2, "binding_energy_eV": {"r²SCAN": 291.33, "HSE06": 291.34, "PBEsol": 291.27}, "shifts": [{"from": "free ZrCp(NMe2)3's C bonded to 3 H and N", "eV": {"r²SCAN": 0.52, "HSE06": 0.54, "PBEsol": 0.47}, "initial-state_part_in_r²SCAN_eV": 0.98, "final-state_part_in_r²SCAN_eV": -0.46}], "in_r²SCAN": {"bader_charge_without_and_with_the_hole_e": [0.44, -0.74], "species'_gain_of_bader_electrons_with_the_hole": 0.05, "range_of_the_like_atoms'_initial-state_shifts_from_this_one_eV": [-0.17, 0.13], "correction_for_the_hole's_images_already_included_eV": 2.71}}, {"line": "C 1s", "atom": "C4", "which_is": "C in ZrCp(NMe2)3 (which has no bond to the surface), bonded to H, 2 C and Zr", "atoms_like_it_with_itself": 5, "bond_lengths_ang": {"H": [1.08], "C": [1.41, 1.42], "Zr": [2.52]}, "height_over_the_clean_face's_outermost_heavy_atom_ang": 4.0, "binding_energy_eV": {"r²SCAN": 290.51, "HSE06": 290.63, "PBEsol": 290.53}, "shifts": [{"from": "free ZrCp(NMe2)3's C bonded to H, 2 C and Zr", "eV": {"r²SCAN": 0.67, "HSE06": 0.69, "PBEsol": 0.64}, "initial-state_part_in_r²SCAN_eV": 1.16, "final-state_part_in_r²SCAN_eV": -0.49}], "in_r²SCAN": {"bader_charge_without_and_with_the_hole_e": [-0.14, -1.26], "species'_gain_of_bader_electrons_with_the_hole": 0.06, "range_of_the_like_atoms'_initial-state_shifts_from_this_one_eV": [-0.05, 0.02], "correction_for_the_hole's_images_already_included_eV": 2.67}}], "agreement_of_the_functionals": {"shifts_whose_sign_they_agree_on": 4, "shifts_whose_sign_they_disagree_on": 0, "their_mean_span": "0.05 eV, or 8% of the shifts' mean size"}, "structure": {"about": "In Å, with z along the outward normal. The atoms with lines are numbered, and the rest of the species and the slab's nearest atoms follow.", "cell_ang": [[12.048, 0.0, 0.0], [-0.184, 12.041, 0.0], [0.0, 0.0, 26.0]], "atoms": ["Zr1 0.00 0.00 0.00", "N2 -1.79 -0.36 0.89", "C3 -2.37 -0.80 2.13", "C4 1.03 -1.28 1.92", "C 0.90 0.06 2.35", "C 1.77 0.86 1.58", "C 2.44 0.01 0.66", "C 1.98 -1.31 0.88", "H 0.48 -2.13 2.31", "H 0.24 0.42 3.13", "H 1.91 1.93 1.67", "H 3.17 0.31 -0.07", "H 2.31 -2.19 0.34", "C -2.81 -0.09 -0.11", "H -3.43 -0.97 -0.32", "H -3.46 0.74 0.19", "H -2.36 0.19 -1.07", "H -2.99 -1.70 1.99", "H -3.02 -0.03 2.57", "H -1.59 -1.04 2.86", "C 0.40 -0.45 -2.95", "N 0.13 -1.22 -1.73", "C 0.71 -2.56 -1.85", "H 1.47 -0.39 -3.18", "H -0.10 -0.92 -3.81", "H -0.01 0.56 -2.87", "H 0.27 -3.09 -2.70", "H 1.80 -2.53 -2.00", "H 0.49 -3.15 -0.96", "C -0.78 3.03 0.34", "N -0.17 2.06 -0.56", "C 1.05 2.61 -1.16", "H -1.03 3.96 -0.20", "H -0.10 3.30 1.16", "H -1.70 2.62 0.77", "H 0.82 3.43 -1.85", "H 1.74 3.00 -0.40", "H 1.59 1.85 -1.74", "H -1.28 2.16 -1.72", "H -1.38 -1.75 -2.10", "O 0.60 10.93 -6.10", "O -1.04 4.78 -2.87", "O -2.03 2.32 -2.42", "H -3.85 1.91 -2.39", "O -2.25 -2.21 -2.36", "O -2.53 -1.22 -4.85", "O 1.09 6.48 -3.41", "O 1.58 8.60 -5.02", "O 0.78 4.15 -4.57", "O 3.37 7.65 -3.34", "O 0.32 13.58 -5.63", "Si -0.02 5.44 -3.94", "Si -0.08 12.33 -6.62", "Si 0.64 9.30 -6.15", "O -5.91 -0.26 -2.12", "Si 2.18 7.25 -4.34", "O -0.86 8.78 -5.90", "Si -2.97 -2.35 -3.77", "H -5.59 0.65 -2.26", "Si -2.02 3.58 -3.43", "O -1.69 12.27 -6.70", "O -4.77 2.04 -2.68"]}, "run_times": ["the ground state of a slab in VASP, in PBEsol and then r²SCAN and then HSE06, with its answer to a field (139 atoms): 867 s on 16 vCPUs (AMD EPYC).", "a core hole of a slab in VASP, in PBEsol and then r²SCAN and then HSE06, 4 runs (139 atoms): 570 to 815 s each on 16 vCPUs (AMD EPYC, Intel Xeon)."]}